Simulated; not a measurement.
{"formula": "Mo9NiSi6", "space_group": "I-42m", "property": "electric field gradients and quadrupole couplings", "method": {"name": "r²SCAN", "program": "our DFT code", "known_error": "In our tests on 74 crystals, 83 quadrupole couplings of various elements lay typically 10% from the measured ones, and within 25% four times in five, though small ones can be far off."}, "notes": ["The gradients are for atoms at rest. Vzz is the tensor's principal value of largest size. A coupling is the size of eQVzz/h, for the isotope's tabulated quadrupole moment Q (Stone, IAEA, INDC(NDS)-0833, 2021). A site's number counts its element's sites in the structure's order.", "The gradient at Ni is less sure than the known error says. In our repeats of gradients over 0.3 × 10²¹ V/m² that passed our other checks, our DFT code's and VASP's sizes differed by over a quarter at 17 of 48 sites of Ni and 12 of 44 of Ir, against 4% of all others."], "caution": "Some of these results are doubtful; see the notes after them.", "structure": {"cell": {"a": 9.54, "c": 4.898}, "sites": [["Mo", "2a", 0, 0, 0], ["Mo", "16j", 0.078, 0.2756, 0.2487], ["Ni", "2b", 0, 0, 0.5], ["Si", "4c", 0, 0.5, 0], ["Si", "8i", 0.1602, 0.1602, 0.7273]], "relaxed_in": "r²SCAN", "starting_structure": "a calculated one from the Materials Project"}, "values": {"sites": {"Mo1": {"Vzz_1e21_V_per_m2": -1.72, "asymmetry": 0.0, "Vzz_axis": "along c (towards a neighbouring Ni)", "isotope": "95Mo", "quadrupole_coupling_size_MHz": 0.914, "highest_NQR_line_MHz": 0.274}, "Mo2": {"Vzz_1e21_V_per_m2": -4.88, "asymmetry": 0.77, "Vzz_axis": "at 52° to its shortest bond (to Si)", "isotope": "95Mo", "quadrupole_coupling_size_MHz": 2.59, "highest_NQR_line_MHz": 0.713}, "Ni": {"Vzz_1e21_V_per_m2": -3.98, "asymmetry": 0.0, "isotope": "61Ni", "quadrupole_coupling_size_MHz": 15.6, "highest_NQR_line_MHz": 7.79}, "Si1": {"Vzz_1e21_V_per_m2": 3.15, "asymmetry": 0.01}, "Si2": {"Vzz_1e21_V_per_m2": 3.49, "asymmetry": 0.06}}}, "ground_state": {"method": "r²SCAN", "program": "our DFT code", "energy_above_hull_meV_per_atom": 41, "magnetic_order": "none"}, "notes_on_the_results": {"notes": ["By Löwdin's projections, Mo1's d orbitals hold 5.46 electrons, and dxy + dx²−y² − (dxz + dyz)/2 − dz² is +0.03, with z along the axis of Vzz; Mo2's d orbitals hold 5.44 electrons, and dxy + dx²−y² − (dxz + dyz)/2 − dz² is −0.08, with z along the axis of Vzz. These counts move charge from anions to cations, so they compare only between sites with like neighbours, and to about 0.03 electron. A positive imbalance makes Vzz more positive, but uneven p orbitals, which aren't counted, often outweigh it.", "At Ni, Si1 and Si2, a coarser mesh of k-points may change the gradient by up to a quarter, or by 0.04 × 10²¹ V/m² where it is small."]}, "run_times": {"this_property": ["Our DFT code, r²SCAN single point with electric field gradients (16 atoms, 1,029 k-points): 46 s on 16 vCPUs (Intel Xeon).", "Our DFT code, r²SCAN single point with electric field gradients (16 atoms, 384 k-points): 85 s on 4 vCPUs (Intel Xeon).", "Our DFT code, r²SCAN single point (16 atoms, 384 k-points): 1.8 min on 4 vCPUs (Intel Xeon).", "Together these used 25 vCPU-minutes."]}}